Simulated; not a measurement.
{"film": "amorphous In–Ga–Zn oxide (In:Ga:Zn = 1:3:6)", "defect": "an oxygen vacancy", "series": "Oxygen vacancies in amorphous In–Ga–Zn oxide (In:Ga:Zn = 1:3:6), from site to site", "method": "Plane-wave PAW DFT in our DFT code, at the one k-point (¼, ¼, ¼) and at the film's own fixed lattice. r²SCAN found the structures, with the middle of a smooth cutoff at 330 eV in the searches and then at 540 eV. HSE06, DD-PBE0 and HISS are single points at those structures, at 510 eV. DD-PBE0 has 1/ε∞ = 0.288 of exact exchange, by the film's calculated ε∞, and HISS is a double range-separated hybrid. An even number of electrons was relaxed without spin, and then tested for a lower magnetic state in r²SCAN, but in the hybrids only at saddles with a narrow gap. \"HSE06, relaxed\" is no single point, but has each structure converged again in HSE06. At each charge DFT relaxed starting structures about the site, and for a full shell that stayed there a learned potential proposed more. The lowest form at the site was taken, which needn't be the lowest in the cell. Where hops were searched, it then settled, step by step, into any lower minimum that it reaches with its electrons kept, either over less than 0.2 eV or, if that minimum is no hop away, by a way no higher than its lowest hop. Values are for the settled form unless they say otherwise. A vacancy lies at that O site of the perfect film which is left over when all O are matched to those by the least movement, so it can move while trapped electrons stay on some of the same metals. An ionised one often settles at another site, and its main level then includes that move. Annealing, which wasn't done, would let an ionised one find lower sites and the glass close up further about it, and so raise its levels. A formation energy has the Fermi level at the conduction edge, counts O from ½O₂ and H from ½H₂ at rest, and has Kumagai and Oba's correction for a charge's images. A level (q/q′) is the Fermi level at which those charges tie. Levels are counted from the same method's conduction edge in the perfect cell, with its atoms at rest, so a negative one is in the gap and a positive one in the band. That edge is at Γ, from a 2×2×2 mesh. Electrons that spread over more than a quarter of the atoms are the band's, and give no value. Atoms' shares and charges, lengths and harmonic wavenumbers are r²SCAN's. A free energy adds the ideal gas and three modes for each atom that comes or goes, and no other change in the film's vibrations or edges. To see whether the glass itself had relaxed, each full shell's form was undone, with any missing O put back in the best of up to 25 holes. A form one hop away wasn't, and may include such a gain. It's the end of one of the lowest few hops, and others may end lower. In, Ga and Zn count as bonded to O within 2.65, 2.35 and 2.5 Å, and to H within 2.45, 2.2 and 2.25. A bond to O is broken or made if it passes that by 0.15 Å on both sides. Coordinates are in Å from the O, the vacant site, the H or the middle of two H.", "film's_making": "The film is modelled by 8 cubic, periodic and stoichiometric cells of 154 atoms, with no surface and no hydrogen of their own. A learned potential cooled each from a melt, at 10 K/ps from 1,900 to 700 K, at no pressure. r²SCAN relaxed the cells to zero pressure, though a cube keeps a shear stress of about 1 GPa, and aged them: it put a vacancy (neutral, and +2) or a proton at each O, or a hydride beside each metal atom, relaxed, undid that and relaxed again, and kept any form that was over 0.04 eV lower with no O–O or metal–metal bond. A wider search can still find lower ones. A sputtered or ALD film isn't made so, and its structure may differ.", "known_errors": "At 34 sites r²SCAN's search was repeated with twice the effort and another seed. Of their 60 forms, 49 kept their energy within 0.05 eV. Seven came out lower, by up to 0.4 eV (about 30% of r²SCAN's gap), and four higher, by up to 0.75. Forms in five compositions were relaxed again in cells eight times as large, in r²SCAN at the lower cutoff and with no new search. Some bare vacancies then gave their electrons to the band, and fell by 0.4 to 1.5 eV (30% of r²SCAN's gap or more), so the small cell can hold forms that a film wouldn't. They were all three neutral ones whose filled level lay within 0.3 eV of the conduction edge, three of 13 from there to 0.7, and seven of nine at +1 within 0.6, but none of 13 deeper forms. With electrons kept at the defect, 39 levels moved by 0.05 eV (root mean square; 4% of that gap), and 81 formation energies by 0.06, but 20 others, in which more than five atoms move over 0.5 Å, by 0.18 (15%). At the same structures, 16 r²SCAN levels differed in VASP by 0.04 eV, and 40 formation energies by 0.07 (root mean squares; 3 and 5% of the gap). From each method's conduction edge, 29 levels lay on average 0.57 eV higher in r²SCAN than in the RPA with G₀W₀'s edge, and 0.40 higher in HSE06 (19 and 14% of G₀W₀'s gap). DD-PBE0's and HISS's differed from the RPA's by 2 and 5% of it (root mean squares), though their gaps are 17% wider. Where the ionised vacancy barely stays at its site, how far it settles depends on the search. ", "lab_check": "We found no measured thermodynamic level or formation energy of this defect in an amorphous film, so those and their trends with composition are unchecked. In crystalline ZnO, each method makes the vacancy deep, with no stable +1 charge, as is observed. Its filled level's depth there was 32% (1.0 eV) less than its absorption peak's energy in HSE06, which misses our bar of 0.8 eV, and 9 to 11% less in DD-PBE0 and HISS. With no bar set, 53 neutral vacancies' filled levels in amorphous InGaZnO₄ were compared with the mean optical depths of states in two sorts of transistor, which were put down to vacancies only by comparison with DFT. On average HSE06's were 17 and 31% too shallow, DD-PBE0's 36 and 13% too deep, and HISS's within 15%. HSE06's gap of amorphous InGaZnO₄ is 21% under measured ones, and DD-PBE0's and HISS's are 8 to 9% over.", "cell": {"atoms": "In7 Ga21 Zn42 O84", "side_Å": 12.43, "film's_density_g/cm³": 5.44}, "site": "cell 6, site 73 (Ga2Zn2), an O that was chosen at random, apart from its cell's others", "that_O_in_the_perfect_film": {"its_metals_(and_how_many_O_each_has)": "Ga at 1.87 Å (4 O), Ga at 1.95 Å (4 O), Zn at 1.99 Å (4 O), Zn at 2.33 Å (5 O)", "Bader_charge_e": -1.33, "electron's_potential_energy_over_the_mean_at_O_eV": -0.64, "atoms_within_3.5_Å_xyz": "O 0.00 0.00 0.00; Ga 1.79 -0.11 -0.52; Ga -1.28 -1.00 -1.08; Zn -0.46 -0.12 1.93; Zn -0.86 1.91 -1.02; O -1.64 0.49 -2.05; O -0.03 -2.07 -2.07; O 2.38 -1.82 -0.28; O 2.79 1.15 0.33; O 1.28 -0.09 2.81; O 2.09 0.32 -2.35; O -2.30 0.52 2.16; O -2.51 -1.98 -0.24; O 1.07 2.84 -1.34; O -0.70 -1.95 2.65; O -1.76 2.83 0.47; Ga 1.27 -3.05 -1.11"}, "cell's_gap_eV": {"r²SCAN": 1.45, "HSE06": 2.62, "DD-PBE0": 3.69, "HISS": 3.51, "HSE06, relaxed": 2.67}, "calculated_static_permittivity_in_the_correction": 11.7, "charges": [{"charge": "+2", "starting_structures": "29, of which 3 went to another place or bonding", "film's_change": {"furthest_move": "Ga by 1.43 Å", "move_over_0.5_Å": "4 Ga, 5 Zn, 10 O and 1 In", "bonds_broken": "2 In–O, 1 Ga–O and 8 Zn–O", "bonds_made": "3 In–O, 4 Ga–O and 6 Zn–O"}, "atoms_within_3.5_Å_xyz": "Zn -0.60 -0.31 1.98; O -1.60 -1.35 0.41; Ga -1.63 -1.33 -1.39; Zn -0.96 2.03 -1.17; O 0.06 -1.87 -1.97; O -2.08 0.52 -1.80; O 2.49 1.26 0.34; O 1.20 -0.04 2.73; O 1.99 0.58 -2.47; O 2.82 -1.50 -0.49; Ga 1.50 -2.68 -1.07; Ga 3.08 0.23 -1.04; Zn -0.81 -2.98 1.09; O -2.29 0.53 2.34; O -1.73 2.81 0.45; O 0.88 2.99 -1.43", "formation_energy_eV": {"r²SCAN": 3.68, "HSE06": 4.04, "DD-PBE0": 5.0, "HISS": 5.06, "HSE06, relaxed": 4.09}, "of_which_the_images'_correction_in_r²SCAN_eV": 0.34, "a_lower_form_one_hop_away": {"hop": "the vacancy moves", "barrier_in_r²SCAN_eV": 1.04, "formation_energy_eV": {"r²SCAN": 3.36, "HSE06": 3.7, "DD-PBE0": 4.66, "HISS": 4.78, "HSE06, relaxed": 3.75}}}, {"charge": "+1", "starting_structures": "6, of which 1 gave electrons to the conduction band", "trapped_electrons": {"of_the_highest_filled_level": "Ga with 3 O has 34% (and gains 0.56 e), Zn with 4 O has 5% (and gains 0.06 e)", "closest_of_those_metals": "Ga–Zn at 3.33 Å, against 3.33 in the perfect film"}, "film's_change": {"furthest_move": "O by 1.21 Å", "move_over_0.5_Å": "3 O", "bonds_broken": "1 Zn–O", "bonds_made": "1 Ga–O and 1 Zn–O"}, "trapped_electrons'_Kohn–Sham_level_eV": {"r²SCAN": -0.87, "HSE06": -1.53, "DD-PBE0": -2.51, "HISS": -2.17, "HSE06, relaxed": -1.5}, "formation_energy_eV": {"r²SCAN": 4.58, "HSE06": 4.71, "DD-PBE0": 5.24, "HISS": 5.49, "HSE06, relaxed": 4.74}, "of_which_the_images'_correction_in_r²SCAN_eV": 0.14}, {"charge": "0", "starting_structures": "32", "trapped_electrons": {"of_the_highest_filled_level": "Ga with 3 O has 21% (and gains 0.79 e), Zn with 3 O has 16% (and gains 0.39 e)", "closest_of_those_metals": "Ga–Zn at 2.61 Å, against 3.33 in the perfect film"}, "film's_change": {"furthest_move": "Ga by 0.70 Å", "move_over_0.5_Å": "1 Ga", "bonds_made": "1 Ga–O"}, "atoms_within_3.5_Å_xyz": "Ga 1.48 -0.07 -0.35; Zn -0.33 -0.18 1.54; Zn -0.84 1.91 -1.01; O -1.48 0.38 -1.93; Ga -1.71 -1.37 -1.50; O 2.32 -1.78 -0.27; O -2.22 0.47 2.00; O 2.80 1.12 0.29; O -0.09 -2.17 -2.11; O 1.28 -0.07 2.75; O 2.05 0.31 -2.27; O -0.68 -1.90 2.55; O 1.06 2.85 -1.33; O -1.73 2.84 0.46; Ga 1.26 -3.04 -1.09; O -2.68 -2.20 -0.28", "trapped_electrons'_Kohn–Sham_level_eV": {"r²SCAN": -1.06, "HSE06": -1.79, "DD-PBE0": -2.76, "HISS": -2.41, "HSE06, relaxed": -1.77}, "formation_energy_eV": {"r²SCAN": 4.17, "HSE06": 4.0, "DD-PBE0": 4.08, "HISS": 4.46, "HSE06, relaxed": 4.0}, "a_lower_form_one_hop_away": {"hop": "the vacancy moves", "barrier_in_r²SCAN_eV": 1.39, "formation_energy_eV": {"r²SCAN": 2.93, "HSE06": 2.75, "DD-PBE0": 2.82, "HISS": 3.12, "HSE06, relaxed": 2.75}}}], "level_(+2/0)_from_the_conduction_edge_eV": {"r²SCAN": 0.25, "HSE06": -0.02, "DD-PBE0": -0.46, "HISS": -0.3, "HSE06, relaxed": -0.04}, "that_level_with_the_lower_forms_one_hop_away_eV": {"r²SCAN": -0.22, "HSE06": -0.48, "DD-PBE0": -0.92, "HISS": -0.83, "HSE06, relaxed": -0.5}, "stable_charge_at_the_conduction_edge,_before_any_hop": {"r²SCAN": "+2", "HSE06": "0", "DD-PBE0": "0", "HISS": "0", "HSE06, relaxed": "0"}, "those_methods_agree_on_it": false, "levels_with_every_charge_at_the_chosen_site_eV": {"(+2/+1)": {"r²SCAN": 0.91, "HSE06": 0.68, "DD-PBE0": 0.24, "HISS": 0.43, "HSE06, relaxed": 0.65}, "(+1/0)": {"r²SCAN": -0.41, "HSE06": -0.71, "DD-PBE0": -1.16, "HISS": -1.03, "HSE06, relaxed": -0.74}}, "correlation_energy_U_there,_the_second_electron's_level_less_the_first's_eV": {"r²SCAN": -1.32, "HSE06": -1.39, "DD-PBE0": -1.39, "HISS": -1.46, "HSE06, relaxed": -1.39}, "notes": ["At charge +2, the film doesn't go back once the defect is undone, but in r²SCAN stays 0.29 eV over where it began.", "In r²SCAN, the other charge is the stable one after that hop."], "note_on_the_runs": "A run of rough relaxations has up to four, with the time of all and the steps of the longest.", "run_times": ["rough r²SCAN relaxations of a search, in our DFT code, 35 runs (153 to 154 atoms): 48 to 588 s each on 8 vCPUs (AMD EPYC, Intel Xeon).", "relaxations with a learned potential, and not DFT, 2 runs (153 atoms): 3 s each on one shared H100.", "r²SCAN relaxation and single point, in our DFT code, 5 runs (153 to 154 atoms): 195 to 507 s each on 8 vCPUs (AMD EPYC, Intel Xeon).", "single points in HSE06, DD-PBE0, HISS, with the search for lower states, in our DFT code, 3 runs (153 to 154 atoms): 34 to 46 s each on one H200.", "HSE06 relaxation and single point, in our DFT code, 3 runs (153 to 154 atoms): 18 to 23 s each on one H200.", "rough r²SCAN relaxations of a search, in our DFT code, 4 runs (153 atoms): 123 to 234 s each on 4 vCPUs (AMD EPYC).", "single points in HSE06, DD-PBE0, HISS, with the search for lower states, in our DFT code (153 atoms): 141 s on one H100.", "HSE06 relaxation and single point, in our DFT code (153 atoms): 51 s on one H100.", "the molecule O₂ in each method, in our DFT code (2 atoms): 270 s on 8 vCPUs (AMD EPYC).", "r²SCAN force constants by finite differences, in our DFT code (154 atoms): 269 s on 8 vCPUs (Intel Xeon).", "single points in r²SCAN, HSE06, DD-PBE0, HISS, with the search for lower states, in our DFT code (154 atoms): 112 s on one H200.", "single points in HSE06, with the search for lower states, in our DFT code (154 atoms): 38 s on one H200."]}